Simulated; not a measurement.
{"formula": "CuMnCrO4", "space_group": "Imma", "property": "band gap", "method": {"name": "HSE06, without phonons or spin–orbit coupling", "program": "dft", "known_error": "In our tests on 44 magnetic insulators of 3d metals, HSE06 missed the measured gap, mostly an edge of absorption, by 0.7 eV on average, and was usually too wide."}, "notes": ["The least direct gap is taken within one spin.", "HSE06's band edges were sought on its k-mesh, at points where the ground state's bands lie at or near their edges, and where its own levels pointed to a narrower gap. So a place that symmetry doesn't fix is usually taken from those bands, and is only rough.", "HSE06 can hold up moments and open a false gap in a compound that is really a metal, as many with one d electron or a mixed valence are.", "Coordinates of k are in the reciprocal axes of the conventional cell.", "The remaining notes are on the crystal's structure and ground state.", "r²SCAN binds monovalent Cu in oxides too weakly against divalent Cu and the metal, by about 0.1 eV for each Cu atom in our test against measurement. So it makes Cu₂O unstable against CuO and Cu, though the real one is stable.", "r²SCAN+U can choose the wrong magnetic order, or give one to a crystal that really has none."], "caution": "The crystal's structure or ground state is in some doubt; see the notes after the results.", "values": {"band_gap_eV": 0.24, "gap_type": "indirect", "valence_top_at": "Γ", "conduction_bottom_at": "near k = (0.47, 0.33, 0)", "least_direct_gap_eV": 0.65, "least_direct_gap_at": "near k = (0.41, 0.36, 0)", "sizes_of_the_largest_moments_within_atomic_spheres_μB": {"Mn": 3.05, "Cr": 2.46, "Cu": 0.22}}, "structure": {"cell": {"a": 5.896, "b": 5.911, "c": 8.274}, "sites": [["Cu", "4e", 0, 0.25, 0.6252], ["Mn", "4a", 0, 0, 0], ["Cr", "4c", 0.25, 0.25, 0.25], ["O", "8h", 0, 0.0258, 0.234], ["O", "8i", 0.2241, 0.25, 0.01]], "relaxed_in": "r²SCAN+U (U = 1.7 eV on Mn and 1 eV on Cr)", "starting_structure": "a calculated one from the Alexandria database"}, "ground_state": {"method": "r²SCAN+U", "program": "dft", "energy_above_hull_meV_per_atom": 14, "band_gap_eV": 0.0, "magnetic_order": "ferrimagnetic"}, "notes_on_the_results": {"notes": ["Both edges belong to the majority spin.", "The remaining notes are on the crystal's structure and ground state.", "The crystal comes out as a metal with its U, which suits insulators: a U favours moments, and an order of charges or orbitals that would open a gap can be missed."]}, "run_times": {"this_property": ["HSE06 single point with band energies, 5 runs (14 atoms, 5×5×5 k-mesh, spin-polarised): from 99 s (bands at 8 k-points) to 2.6 min (bands at 10 k-points) on 16 vCPUs (Intel Xeon), summing to 10 min.", "PBEsol+U single point, 6 runs (14 atoms, 16 k-points, spin-polarised): 6 to 10 s each on 4 vCPUs (Intel Xeon), summing to 53 s.", "PBEsol+U search for the lowest filling of the orbitals (14 atoms, 16 k-points, spin-polarised, light settings): 10 s on 4 vCPUs (Intel Xeon).", "Together these used 2.8 vCPU-hours."]}}